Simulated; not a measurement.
{"formula": "Y3In2Te6", "space_group": "C2/m", "property": "Bader charges", "method": {"name": "r²SCAN+rVV10, with Bader's analysis of the density", "program": "our DFT code", "known_error": "In our tests on over 100 crystals, our DFT code's and VASP's mean charges of an element differed by 0.01 e in the median, and by about 0.3 e at most, in perchlorates, where our DFT code's match a calculation with all the electrons."}, "notes": ["A Bader charge is not an oxidation state: in a salt it's usually smaller, and in an alloy it also counts how the atoms share the space.", "Our own script averages the atoms' charges, and gives any maximum of the density on a bond between two like atoms of a non-metal or metalloid to those atoms.", "Electrons between the atoms, as in an electride, count as an atom's unless the density has a maximum there.", "The values leave out spin–orbit coupling."], "structure": {"cell": {"a": 7.527, "b": 13.041, "c": 8.002, "beta": 108.32}, "sites": [["Y", "2a", 0, 0, 0], ["Y", "4g", 0, 0.3327, 0], ["In", "4h", 0, 0.1668, 0.5], ["Te", "4i", 0.253, 0, 0.7669], ["Te", "8j", 0.244, 0.1677, 0.2353]], "relaxed_in": "r²SCAN+rVV10", "starting_structure": "a calculated one from the Alexandria database"}, "values": {"mean_charges_e": {"Y": 1.82, "In": 0.67, "Te": -1.14}, "mean_basin_volumes_Å3": {"Y": 16.5, "In": 25.7, "Te": 44.9}}, "ground_state": {"method": "r²SCAN+rVV10", "program": "our DFT code", "energy_above_hull_meV_per_atom": 59, "magnetic_order": "none"}, "run_times": {"this_property": ["Our DFT code, r²SCAN+rVV10 single point with Bader charges (11 atoms, 240 k-points): 25 s on 16 vCPUs (AMD EPYC)."]}}